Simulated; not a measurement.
{"formula": "Zr3Ru2", "space_group": "P4/mmm", "property": "optical response and colour of a metal", "method": {"name": "r²SCAN", "program": "dft", "known_error": "In our tests on 21 metals, its reflectance near 633 nm missed the measured one by 4 percentage points in the median, but by 19 to 28 in copper, TiN and AuAl₂, and in an earlier test by 38 in VN."}, "notes": ["The spectrum is that of independent particles, without local fields or spin–orbit coupling. The free electrons' damping isn't calculated, but taken as 0.1 eV. The transitions between bands are smeared by 0.1 eV, and their lifetimes, which would smooth peaks and dips, are left out.", "A reflectance is a flat surface's at normal incidence, and the colour is that of its mirror reflection in daylight. They and ε are means over polarisations. The film is free-standing and has that mean ε, and the sunlight is AM1.5G. The sphere is far smaller than the wavelength, and a value for a range is a mean over photon energy. The dip is the lowest clear local minimum from 390 to 750 nm, and its place is only rough.", "The lowest plasmon is taken as the first energy at which ε₁ rises through zero with an ε₂ under 2, or under 5 if that zero is sharp. The strongest peak of energy loss can lie far higher. Over 8 eV ε₁ often grazes zero, so the plasmon can be many eV wide, and another zero could have counted. Its energy hasn't been tested against measurement."], "values": {"unscreened_plasma_energy_of_free_electrons_eV": 3.69, "least_unscreened_plasma_energy_over_polarisations_eV": 2.87, "polarisation_of_plasmon_and_onset": "across c", "lowest_plasmon_eV": 12.56, "interband_onset_eV": null, "reflectance_percent": {"450 nm": 51, "550 nm": 52, "633 nm": 56, "650 nm": 56}, "permittivity_at_633_nm": {"ε1": 3.0, "ε2": 26}, "dip_in_reflectance": {"wavelength_nm": 400, "reflectance_percent": 48}, "interband_ε2": {"0.5 eV": 76, "0.75 eV": 51, "1 eV": 38, "1.25 eV": 35, "1.5 eV": 27, "2 eV": 25, "3 eV": 18, "5 eV": 12}, "colour_CIELAB": {"L*": 78, "a*": 1, "b*": 2, "C*": 3}, "sunlight_absorbed_by_an_opaque_piece_percent": 42, "daylight_through_a_10_nm_film_percent": 20, "width_of_hyperbolic_range_eV": 0.0, "absorption_of_a_small_sphere_in_water_um2_per_um3": {"400 to 700 nm": 11, "700 to 1350 nm": 4.6}, "mean_interband_ε2_from_800_to_2500_nm": 43}, "structure": {"cell": {"a": 3.266, "c": 17.265}, "sites": [["Zr", "1a", 0, 0, 0], ["Zr", "1d", 0.5, 0.5, 0.5], ["Zr", "2g", 0, 0, 0.189], ["Zr", "2g", 0, 0, 0.3771], ["Ru", "2h", 0.5, 0.5, 0.0943], ["Ru", "2h", 0.5, 0.5, 0.2827]], "relaxed_in": "r²SCAN", "starting_structure": "a calculated one from the Alexandria database"}, "ground_state": {"method": "r²SCAN", "program": "dft", "energy_above_hull_meV_per_atom": 12, "magnetic_order": "none"}, "notes_on_the_results": {"notes": ["The free electrons' plasma energy is 3.69 eV (4.0 across c and 2.9 along c). The plasmon is given for light polarised across c, where the crystal conducts best. That polarisation's ε₁ first rises through zero at 1.11 eV, but with an ε₂ of 31 that is too damped to count as a plasmon. The lowest zero that is sharp, or has little loss, is the plasmon at 12.56 eV.", "For light polarised across c, the ε₂ of the transitions between bands is already over 1 at 0.3 eV, the lowest energy that is looked at, so no onset is given. A clear window, in which it stays under 1 just above the plasmon, is looked for only where the plasmon lies under 5 eV.", "The absorption of a small sphere of it in water has no strong, clear peak between 0.5 and 5 eV, but rises to 43 μm² per μm³ by 5 eV. The sphere's plasmon needs ε₁ near −3.5 and a small ε₂.", "From 0.65 eV to 1.11 eV, ε₁ is negative for one polarisation and positive for another, and that is the widest of several such stretches. But to count as hyperbolic it has to be larger in size than ε₂ in both, and no such range is 0.05 eV wide. Within that stretch it comes nearest at 0.80 eV, where ε is −18 + 51i across c and 14 + 51i along c."]}, "run_times": {"this_property": ["r²SCAN single point with independent-particle optics (10 atoms, 507 k-points, 173 bands, k·p interpolation between the k-points): 69 s on 4 vCPUs (AMD EPYC)."]}}